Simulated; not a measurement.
{"material": "amorphous Si₀.₆Al₀.₄O₁.₈ on GaN", "family": "amorphous insulators on GaN and silicon carbide", "design": {"channel": "GaN", "host": "Si", "guest": "Al", "share": 0.4, "nitrogen": 0}, "what": "one cell of amorphous Si₀.₆Al₀.₄O₁.₈", "formula": "Al16O72Si24", "method": "Quenched from the melt with the learned potential PET-MAD, which also gave the vibrations, and relaxed with its cell in r²SCAN (our DFT code). The gap with vibrations is from one snapshot, so its difference from the gap at rest is noisy. A gap is at Γ. It passes over one filled level for every 20 anions, and up to as many empty ones that are spread over fewer than ten atoms. The optical permittivity is from r²SCAN in VASP.", "check_against_measurements": {"summary": "Barriers for holes were compared with 18 photoemission values from three groups, mostly of simple oxides on GaN. A change of insulator within one group's values was 0.63 eV off, against 1.03 eV for predicting no change, but among the metal oxides alone it was hardly better than predicting no change. Barriers for electrons failed the same check (1.6 eV off, no better than no change), and oxynitrides, the interface's own dipole and the other properties are unchecked.", "properties": {"barrier for holes": {"bar": "missed, with an error in a change of 0.63 eV, where 0.5 was allowed and predicting no change gives 1.03", "least_change_taken_as_resolved": "0.65 eV"}}, "failed": {"barrier for electrons": "an error in a change of 1.63 eV, against a bar of 0.50 and 1.60 for predicting no change"}}, "caveats": ["The hybrid's gaps of these glasses can miss those of real films by about 2 eV either way. Silica's is 9.9 eV against a measured 8.9 (Afanas'ev and Stesmans, 2000), and MgO's barriers on GaN are 2.3 eV for holes and 0.1 for electrons, against a measured 1.2 and 2.8 (Supardan and colleagues, 2019)."], "caution": "Some of these results are doubtful; see the notes after them.", "quench_ps": 13.8, "partly_crystallised": false, "density_g_cm3": 2.303, "optical_permittivity_zz": 2.223, "gap_ev": {"r2scan": 5.161, "hse06": 6.269, "dielectric_dependent_pbe0": 9.076, "dielectric_dependent_pbe0_with_vibrations": 8.695}, "cations": {"Al": {"anions_around": 4.312, "median_bond_angstrom": 1.779}, "Si": {"anions_around": 4.0, "median_bond_angstrom": 1.62}}, "largest_force_left_ev_angstrom": 0.055, "structure_from_learned_potential": {"lattice_angstrom": [[11.763, 0.0, 0.0], [0.0, 11.763, 0.0], [0.0, 0.0, 11.763]], "sites_fractional": [["Si", 0.7951, 0.7563, 0.2103], ["Al", 0.8097, 0.4915, 0.139], ["O", 0.8175, 0.8247, 0.0894], ["Si", 0.6033, 0.9431, 0.7117], ["O", 0.068, 0.4116, 0.3944], ["O", 0.6942, 0.6782, 0.6373], ["Si", 0.1356, 0.3408, 0.4969], ["Si", 0.6585, 0.9832, 0.479], ["Si", 0.1717, 0.2028, 0.9015], ["O", 0.3564, 0.4825, 0.7137], ["Si", 0.0832, 0.5689, 0.1263], ["O", 0.8206, 0.1697, 0.2721], ["O", 0.3713, 0.8994, 0.9223], ["O", 0.7654, 0.2821, 0.6458], ["O", 0.4458, 0.2627, 0.0354], ["O", 0.0764, 0.6996, 0.1664], ["O", 0.6309, 0.2871, 0.2295], ["O", 0.1686, 0.0717, 0.5357], ["O", 0.4646, 0.7563, 0.3311], ["Si", 0.4002, 0.679, 0.4297], ["O", 0.7626, 0.7765, 0.8585], ["O", 0.1348, 0.9207, 0.9258], ["O", 0.554, 0.2771, 0.6823], ["Si", 0.2591, 0.7696, 0.6245], ["O", 0.9955, 0.0629, 0.3496], ["Si", 0.5918, 0.591, 0.6071], ["O", 0.1074, 0.8623, 0.3306], ["O", 0.7344, 0.4333, 0.0282], ["O", 0.0401, 0.0294, 0.7227], ["O", 0.1216, 0.5501, 0.9974], ["O", 0.7252, 0.9805, 0.7555], ["Si", 0.5527, 0.8532, 0.2924], ["Si", 0.7593, 0.2093, 0.5313], ["Al", 0.8313, 0.8927, 0.8035], ["O", 0.3228, 0.4798, 0.9406], ["O", 0.4211, 0.1639, 0.2515], ["Si", 0.4662, 0.1723, 0.697], ["Si", 0.6601, 0.3626, 0.6837], ["O", 0.7629, 0.6359, 0.1455], ["Al", 0.2934, 0.142, 0.4759], ["Al", 0.8345, 0.9761, 0.058], ["Si", 0.9487, 0.1359, 0.2317], ["O", 0.6978, 0.4169, 0.805], ["O", 0.0759, 0.6467, 0.3834], ["O", 0.9613, 0.4992, 0.1406], ["O", 0.6956, 0.0188, 0.0824], ["Al", 0.4224, 0.4141, 0.0326], ["O", 0.741, 0.298, 0.4294], ["O", 0.1484, 0.8505, 0.6184], ["Si", 0.4174, 0.1556, 0.9535], ["Al", 0.0106, 0.3912, 0.2522], ["O", 0.5007, 0.9326, 0.187], ["O", 0.385, 0.1627, 0.589], ["O", 0.5403, 0.5968, 0.7387], ["Al", 0.2564, 0.9574, 0.9951], ["Al", 0.0318, 0.0113, 0.885], ["O", 0.5665, 0.9557, 0.3828], ["Al", 0.113, 0.1495, 0.6543], ["Si", 0.2295, 0.5119, 0.6784], ["O", 0.1885, 0.4568, 0.5572], ["Al", 0.4864, 0.2813, 0.1972], ["O", 0.5509, 0.8298, 0.7834], ["O", 0.0615, 0.2701, 0.5847], ["O", 0.1476, 0.4886, 0.2204], ["O", 0.2357, 0.2719, 0.4356], ["O", 0.0222, 0.2487, 0.2156], ["O", 0.5958, 0.8304, 0.019], ["O", 0.0537, 0.1467, 0.934], ["O", 0.5234, 0.4608, 0.9292], ["O", 0.2785, 0.123, 0.9633], ["Si", 0.4115, 0.8073, 0.834], ["Al", 0.6532, 0.6992, 0.7812], ["O", 0.314, 0.5852, 0.3818], ["O", 0.6782, 0.801, 0.2673], ["O", 0.5161, 0.0455, 0.7192], ["O", 0.4214, 0.2002, 0.8253], ["O", 0.6705, 0.6158, 0.9198], ["Si", 0.03, 0.9093, 0.6479], ["O", 0.4978, 0.0539, 0.9977], ["Al", 0.1384, 0.9827, 0.4098], ["Al", 0.1741, 0.5378, 0.3688], ["O", 0.6579, 0.1145, 0.5208], ["Al", 0.3561, 0.0355, 0.2363], ["O", 0.9355, 0.8411, 0.7136], ["Al", 0.4267, 0.5452, 0.8299], ["O", 0.4045, 0.6821, 0.8826], ["O", 0.6201, 0.9014, 0.5813], ["O", 0.3444, 0.823, 0.7152], ["O", 0.5024, 0.6262, 0.5086], ["Si", 0.0452, 0.747, 0.2971], ["O", 0.8916, 0.9685, 0.9181], ["O", 0.8769, 0.1371, 0.5247], ["Si", 0.7485, 0.2864, 0.2927], ["O", 0.325, 0.7699, 0.5037], ["O", 0.8323, 0.3933, 0.2536], ["O", 0.4395, 0.4203, 0.1753], ["O", 0.9393, 0.0433, 0.1346], ["Si", 0.9035, 0.0257, 0.4515], ["O", 0.9036, 0.7611, 0.2916], ["O", 0.1927, 0.2004, 0.7672], ["Al", 0.7146, 0.7425, 0.9982], ["O", 0.2725, 0.9742, 0.1376], ["O", 0.1723, 0.3287, 0.9584], ["Si", 0.6613, 0.4766, 0.9229], ["O", 0.7864, 0.9599, 0.4262], ["O", 0.9911, 0.9418, 0.5167], ["O", 0.6352, 0.4611, 0.5905], ["Si", 0.5743, 0.9586, 0.0643], ["O", 0.2805, 0.0307, 0.3686], ["O", 0.1494, 0.4773, 0.7875], ["Si", 0.1876, 0.459, 0.9178], ["O", 0.2127, 0.6466, 0.6585]]}, "structure_after_r2scan": {"lattice_angstrom": [[11.808, 0.012, -0.254], [0.012, 11.714, -0.026], [-0.254, -0.026, 11.772]], "sites_fractional": [["Si", 0.7947, 0.7535, 0.2127], ["Al", 0.8099, 0.489, 0.1364], ["O", 0.8216, 0.8228, 0.0948], ["Si", 0.6121, 0.9403, 0.7048], ["O", 0.0542, 0.4111, 0.4007], ["O", 0.6947, 0.6787, 0.6398], ["Si", 0.1211, 0.3474, 0.5081], ["Si", 0.6487, 0.9846, 0.4698], ["Si", 0.1766, 0.2036, 0.9018], ["O", 0.3508, 0.4803, 0.713], ["Si", 0.0829, 0.5638, 0.1338], ["O", 0.8158, 0.1691, 0.268], ["O", 0.3806, 0.9001, 0.9229], ["O", 0.7583, 0.2765, 0.6466], ["O", 0.4495, 0.2656, 0.0349], ["O", 0.0735, 0.6946, 0.1754], ["O", 0.6264, 0.2878, 0.233], ["O", 0.1545, 0.0776, 0.5418], ["O", 0.4609, 0.7546, 0.3244], ["Si", 0.3998, 0.6817, 0.4254], ["O", 0.7751, 0.7641, 0.8606], ["O", 0.1441, 0.921, 0.9226], ["O", 0.5459, 0.2823, 0.6773], ["Si", 0.2662, 0.7789, 0.6195], ["O", 0.9846, 0.0597, 0.3565], ["Si", 0.5932, 0.5911, 0.6045], ["O", 0.1027, 0.8632, 0.3357], ["O", 0.7328, 0.4266, 0.0269], ["O", 0.037, 0.0284, 0.725], ["O", 0.126, 0.5469, 0.0077], ["O", 0.7425, 0.9582, 0.7374], ["Si", 0.5512, 0.8467, 0.2806], ["Si", 0.7564, 0.2083, 0.5291], ["Al", 0.8457, 0.8756, 0.803], ["O", 0.3256, 0.4891, 0.9393], ["O", 0.4072, 0.1768, 0.2523], ["Si", 0.471, 0.1697, 0.6989], ["Si", 0.6565, 0.3613, 0.6801], ["O", 0.7645, 0.6344, 0.1395], ["Al", 0.2787, 0.1459, 0.4895], ["Al", 0.8406, 0.9713, 0.0553], ["Si", 0.9437, 0.1341, 0.2359], ["O", 0.6965, 0.4135, 0.8031], ["O", 0.0777, 0.6473, 0.3942], ["O", 0.9602, 0.4947, 0.138], ["O", 0.7039, 0.0161, 0.0744], ["Al", 0.4266, 0.4183, 0.0287], ["O", 0.7494, 0.3002, 0.4288], ["O", 0.1541, 0.859, 0.6099], ["Si", 0.4241, 0.1565, 0.9526], ["Al", 0.0056, 0.3893, 0.2564], ["O", 0.5131, 0.9158, 0.1668], ["O", 0.3851, 0.1461, 0.5935], ["O", 0.5414, 0.5938, 0.7335], ["Al", 0.267, 0.9577, 0.9935], ["Al", 0.0366, 0.0099, 0.8872], ["O", 0.561, 0.9552, 0.3672], ["Al", 0.1004, 0.1531, 0.6591], ["Si", 0.2257, 0.522, 0.6811], ["O", 0.1742, 0.4704, 0.5592], ["Al", 0.4823, 0.287, 0.1972], ["O", 0.5574, 0.8307, 0.7784], ["O", 0.0489, 0.2783, 0.595], ["O", 0.1422, 0.4831, 0.2331], ["O", 0.2268, 0.2806, 0.4584], ["O", 0.0202, 0.2451, 0.2246], ["O", 0.6076, 0.8282, 0.0006], ["O", 0.0608, 0.1467, 0.9355], ["O", 0.5233, 0.4579, 0.9233], ["O", 0.286, 0.1238, 0.9621], ["Si", 0.4201, 0.8127, 0.83], ["Al", 0.6555, 0.6973, 0.7821], ["O", 0.3112, 0.585, 0.385], ["O", 0.6776, 0.7901, 0.2685], ["O", 0.5417, 0.0536, 0.7273], ["O", 0.4245, 0.1985, 0.8238], ["O", 0.6704, 0.6117, 0.9179], ["Si", 0.0347, 0.9064, 0.6506], ["O", 0.5069, 0.0561, 0.9945], ["Al", 0.1237, 0.9848, 0.4173], ["Al", 0.1716, 0.5354, 0.3831], ["O", 0.652, 0.1178, 0.5087], ["Al", 0.3267, 0.0589, 0.2433], ["O", 0.9552, 0.8283, 0.721], ["Al", 0.4291, 0.5462, 0.8245], ["O", 0.4107, 0.6852, 0.8721], ["O", 0.6047, 0.9069, 0.5711], ["O", 0.3509, 0.8381, 0.7111], ["O", 0.5043, 0.6287, 0.5043], ["Si", 0.0439, 0.7443, 0.3046], ["O", 0.9, 0.9605, 0.9185], ["O", 0.872, 0.1326, 0.5306], ["Si", 0.748, 0.2875, 0.2921], ["O", 0.3288, 0.7745, 0.5003], ["O", 0.8317, 0.393, 0.2524], ["O", 0.4403, 0.4273, 0.1717], ["O", 0.942, 0.0419, 0.1374], ["Si", 0.8945, 0.0213, 0.4556], ["O", 0.9028, 0.7553, 0.2983], ["O", 0.1909, 0.201, 0.7677], ["Al", 0.7236, 0.7355, 0.9982], ["O", 0.2778, 0.9756, 0.1375], ["O", 0.1807, 0.3319, 0.9548], ["Si", 0.6606, 0.4727, 0.9196], ["O", 0.7772, 0.9573, 0.4257], ["O", 0.9829, 0.9367, 0.5213], ["O", 0.6364, 0.4608, 0.5864], ["Si", 0.5831, 0.9532, 0.0548], ["O", 0.2574, 0.0464, 0.3716], ["O", 0.1482, 0.4918, 0.79], ["Si", 0.1908, 0.465, 0.9197], ["O", 0.2217, 0.6577, 0.6608]]}, "notes_on_the_results": {"known_limit": "Against 12 measured cases on GaN and SiC, ten of this method's conduction edges were within about 0.8 eV, as often high as low. MgO's was about 3 eV too low, and that of an oxide of Al and Ti 1.5 eV too high. So a change in the barrier for electrons between insulators was no better than predicting none. "}, "run_times": ["r²SCAN and HSE06 on the channel's crystal in our DFT code (4 atoms): 11 s on 16 vCPUs (Intel Xeon).", "melt, quench and vibrations of the glass with PET-MAD, 6 runs (112 atoms): 2,626 to 3,510 s each on 4 vCPUs (AMD EPYC).", "r²SCAN relaxation of the glass in our DFT code, 6 runs (112 atoms): 91 to 248 s each on 16 vCPUs (AMD EPYC, Intel Xeon).", "levels of the glass in our DFT code, once with HSE06 and twice with dielectric-dependent PBE0, 6 runs (112 atoms): 170 to 353 s each on 16 vCPUs (AMD EPYC, Intel Xeon).", "melt and quench of the insulator on the channel with PET-MAD, 10 runs (303 atoms): 1,277 to 1,824 s each on 16 vCPUs (AMD EPYC).", "r²SCAN relaxation of the stack in our DFT code, 10 runs (393 atoms): 343 to 1,706 s each on 16 vCPUs (AMD EPYC, Intel Xeon)."]}